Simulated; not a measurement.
{"formula": "Y3Cu4As4O2", "space_group": "I4/mmm", "property": "relaxed structure and formation energy", "method": {"name": "r²SCAN", "program": "dft", "known_error": "On compounds other than oxides and halides in our tests, it missed measured formation enthalpies by 0.06 eV per atom and volumes by 1.6% on average. Its competing phases and elements may have used any of our builds. Put on one zero, their energies agreed within 0.13 meV per atom in nine of ten, but about one magnetic run in fifty ended in another state."}, "notes": ["The hull is built from a list of measured and predicted phases of these elements, in the same method. Most of those were relaxed by a learned potential and then loosely by DFT, which in a few left the potential's cell as it was.", "In our tests the cohesive energies of 22 transition metals missed by 0.4 eV per atom on average, and a compound carries its elements' errors in proportion.", "The states at the Fermi level are averaged over about 0.1 eV.", "A label such as Y1 counts that element's sites, in the structure's order.", "Our list of phases has no other structure of this formula, so none was compared."], "structure": {"cell": {"a": 3.924, "c": 27.949}, "sites": [["Y", "2a", 0, 0, 0], ["Y", "4e", 0, 0, 0.289], ["Cu", "8g", 0, 0.5, 0.0999], ["As", "4e", 0, 0, 0.1499], ["As", "4e", 0, 0, 0.4536], ["O", "4d", 0, 0.5, 0.25]], "relaxed_in": "r²SCAN", "before_relaxation": {"source": "a guess, made by putting other elements into a structure that a learned potential had relaxed, and scaling its cell", "space_group": "I4/mmm", "cell": {"a": 3.967, "c": 26.785}, "sites": [["Y", "2a", 0, 0, 0], ["Y", "4e", 0, 0, 0.2932], ["Cu", "8g", 0, 0.5, 0.0974], ["As", "4e", 0, 0, 0.1437], ["As", "4e", 0, 0, 0.4539], ["O", "4d", 0, 0.5, 0.25]]}}, "values": {"formation_energy_eV_per_atom": -1.438, "energy_above_hull_meV_per_atom": 33, "cohesive_energy_eV_per_atom": 4.91, "band_gap_eV": 0.0, "states_at_fermi_level_per_eV_per_atom": 0.23, "unenhanced_sommerfeld_coefficient_mJ_per_K2_per_mol_of_atoms": 0.54, "density_g_per_cm3": 6.58, "volume_Å3_per_atom": 16.55, "magnetic_order": "none", "dimensions_of_bonding": 3, "is_polar": false, "nearest_neighbours_Å": {"Y–O": 2.24, "Cu–As": 2.41, "Y–As": 3.06}, "neighbours": {"Y1": "8 As at 3.06 Å and 8 Cu at 3.41 Å", "Y2": "4 O at 2.24 Å and 4 As at 3.26 Å [1 more As at 3.89 Å]", "Cu": "4 As (2 at 2.41 and 2 at 2.47 Å), 4 Cu at 2.77 Å and 2 Y at 3.41 Å [CuAs₄ tetrahedron]", "As1": "4 Cu at 2.41 Å and 4 Y at 3.26 Å", "As2": "4 Cu at 2.47 Å, 1 As at 2.59 Å and 4 Y at 3.06 Å", "O": "4 Y at 2.24 Å"}, "shortest_distances_of_other_pairs_Å": {"Y–Y": 3.53}, "lowest_mixture_of_other_formulas": [{"formula": "YCuAs2", "space_group": "P4/nmm", "share_of_atoms": 0.513, "formation_energy_eV_per_atom": -0.933, "structure_is_from": "the Materials Project"}, {"formula": "Y2O3", "space_group": "Ia-3", "share_of_atoms": 0.256, "formation_energy_eV_per_atom": -3.871, "structure_is_from": "the Materials Project"}, {"formula": "Cu", "share_of_atoms": 0.174}, {"formula": "CuAs10", "space_group": "P-1", "share_of_atoms": 0.056, "formation_energy_eV_per_atom": -0.011, "structure_is_by_analogy": true}], "energy_above_that_mixture_meV_per_atom": 33}, "notes_on_the_results": {"notes": ["DFT reaches this structure both by itself and after a learned potential has taken the relaxation's first steps. No distortion of lower symmetry was looked for, except any that an order of spins or orbitals brings, so the crystal may be unstable against one.", "Through its 8 As, Y1 shares faces with 4 Y, edges with 4 Y and 8 Cu, and corners with 16 Cu. Through its 4 As and 4 O, Y2 shares faces with 4 Y, edges with 4 Y and 4 Cu, and corners with 4 Y and 8 Cu. Through its 4 As, Cu shares edges with 4 Y and 4 Cu, and corners with 8 Y and 4 Cu (Cu–As–Cu 105 to 109°).", "The formation energy is relative to hcp Y (ferromagnetic in r²SCAN, unlike the real metal; the moments lower that metal by about 40 meV per Y atom), fcc Cu, black As (not its usual form) and O₂ molecules.", "No lower state came from starting with parallel spins."]}, "run_times": {"relaxation_and_ground_state": ["The learned potential PET-MAD, first guess at the structure, which DFT may not use (13 atoms): 12 s on 4 vCPUs (AMD EPYC).", "r²SCAN single point, 6 runs (13 atoms): from 14 s (243 k-points, light settings) to 26 s (243 k-points, spin-polarised, light settings) on 4 vCPUs (Intel Xeon), summing to 2.2 min.", "r²SCAN relaxation (13 atoms, 200 k-points, 6 steps): 19 s on 16 vCPUs (Intel Xeon).", "r²SCAN relaxation (13 atoms, 81 k-points, 6 steps): 22 s on 4 vCPUs (Intel Xeon).", "r²SCAN single point with band energies (13 atoms, 200 k-points, bands at 119 k-points): 18 s on 16 vCPUs (Intel Xeon).", "Together these used 21 vCPU-minutes."]}}